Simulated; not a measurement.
{"formula": "Ni2CoTeO6", "space_group": "R3", "property": "magnetic ground state among collinear orders", "method": {"name": "r²SCAN+U (U = 2.4 eV on Ni and 2.3 eV on Co)", "program": "dft", "known_error": "On oxides and halides with a U in our tests, it told rightly whether a magnet has a net moment or is an antiferromagnet in 158 of 184, missed measured ordered moments by 0.3 μB on average, and gave an order to 10 of 11 that really have none. Its competing phases and elements may have used one too. Put on one zero, their energies agreed within 0.13 meV per atom in nine of ten, but about one magnetic run in fifty ended in another state."}, "notes": ["The moments are spins alone, and a site's is that within a sphere whose radius is about 0.4 of its atom's shortest bond.", "A label such as Ni1 counts that element's sites, in the structure's order.", "The values with spin–orbit coupling rest on a further run, with no atom moved and the spins started along c. All the others leave it out.", "In our tests on oxides, the gap in r²SCAN with a U missed measured ones by 0.5 eV on average, and was about as often too wide as too narrow."], "caution": "Some of these results are doubtful; see the notes after them.", "structure": {"cell": {"a": 5.141, "c": 13.855}, "sites": [["Ni", "3a", 0, 0, 0], ["Ni", "3a", 0, 0, 0.4914], ["Co", "3a", 0, 0, 0.2054], ["Te", "3a", 0, 0, 0.6925], ["O", "9b", 0.0029, 0.7087, 0.6014], ["O", "9b", 0.028, 0.3372, 0.7619]], "relaxed_in": "r²SCAN+U (U = 2.4 eV on Ni and 2.3 eV on Co)", "starting_structure": "a calculated one from the Alexandria database"}, "values": {"magnetic_order": "antiferromagnetic", "kind_of_order_is_decided_in_this_method": true, "net_moment_μB_per_formula_unit": 0.0, "site_moments_μB": {"Ni1": [1.68, -1.68], "Ni2": [1.69, -1.69], "Co": [2.59, -2.59], "O1": [0.03, -0.03], "O2": [0.09, -0.09]}, "with_spin_orbit": {"sizes_of_spin_moments_μB": {"Ni": 1.68, "Co": 2.59}}, "without_it_on_the_same_k_points": {"sizes_of_spin_moments_μB": {"Ni": 1.69, "Co": 2.59}}, "list_of_orders": [{"order": "the ground state's order (spins opposed in none of the Co–Ni1 pairs at 2.85 Å, none of the Co–Ni2 pairs at 3.04 Å, all of the Co–Ni1 pairs at 3.45 Å and all of the Ni1–Ni2 pairs at 3.83 Å)", "energy_meV_per_magnetic_atom": -11.7}, {"order": "spins opposed in all of the Co–Ni1 pairs at 2.85 Å, none of the Co–Ni2 pairs at 3.04 Å, all of the Co–Ni1 pairs at 3.45 Å and all of the Ni1–Ni2 pairs at 3.83 Å", "energy_meV_per_magnetic_atom": -9.1}, {"order": "spins opposed in none of the Co–Ni1 pairs at 2.85 Å, 1/3 of the Co–Ni2 pairs at 3.04 Å, 1/3 of the Co–Ni1 pairs at 3.45 Å and 2/3 of the Ni1–Ni2 pairs at 3.83 Å", "energy_meV_per_magnetic_atom": -8.3}, {"order": "parallel spins", "energy_meV_per_magnetic_atom": 0}, {"order": "Co opposed to Ni (spins opposed in all of the Co–Ni1 pairs at 2.85 Å, all of the Co–Ni2 pairs at 3.04 Å, all of the Co–Ni1 pairs at 3.45 Å and none of the Ni1–Ni2 pairs at 3.83 Å)", "energy_meV_per_magnetic_atom": 2.4}]}, "ground_state": {"method": "r²SCAN+U", "program": "dft", "energy_above_hull_meV_per_atom": 0}, "notes_on_the_results": {"notes": ["By their coarse meshes of k-points, the list's energies can be several meV off.", "Spins are parallel out to 3.04 Å, and opposed in all of the Co–Ni1 pairs at 3.46 Å and in none of the Ni1–Ni2 pairs at 3.69 Å.", "This is the lowest state found from 17 collinear starts. The list's distances and energies, per Ni or Co atom, are from rougher runs with fewer k-points, on the structure relaxed from parallel spins. With the two compared states relaxed and with the full k-points, this state lies 12.2 meV per Ni or Co atom below parallel spins. The list leaves out further states, from −8.3 up.", "The electrons with a U may settle in several states, and this is the lowest that a search found in this cell."]}}